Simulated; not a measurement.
{"formula": "Ac3Cu2MnO9", "space_group": "P-3m1", "property": "band gap", "method": {"name": "HSE06, without phonons or spin–orbit coupling, but for the values that name the coupling", "program": "dft", "known_error": "In our tests on 44 magnetic insulators of 3d metals, HSE06 missed the measured gap, mostly an edge of absorption, by 0.7 eV on average, and was usually too wide."}, "notes": ["Whether the gap is direct is judged in the zone of the magnetic cell, which is twice as large as the crystal's primitive cell and folds its bands.", "HSE06 can hold up moments and open a false gap in a compound that is really a metal, as many with one d electron or a mixed valence are.", "That is with the moments along c, and is only an estimate, since a magnet's band edges may be other states in the two methods.", "The remaining notes are on the crystal's structure and ground state.", "r²SCAN+U can choose the wrong magnetic order, or give one to a crystal that really has none."], "caution": "The crystal's structure or ground state is in some doubt; see the notes after the results.", "values": {"band_gap_eV": 1.03, "gap_type": "indirect", "least_direct_gap_eV": 1.12, "band_gap_with_spin_orbit_eV": 1.03, "sizes_of_the_largest_moments_within_atomic_spheres_μB": {"Mn": 2.7, "Cu": 0.86, "O": 0.29}}, "structure": {"cell": {"a": 5.548, "c": 6.809}, "sites": [["Cu", "2d", "1/3", "2/3", 0.3348], ["Mn", "1a", 0, 0, 0], ["Ac", "1b", 0, 0, 0.5], ["Ac", "2d", "1/3", "2/3", 0.8305], ["O", "3f", 0.5, 0, 0.5], ["O", "6i", 0.1622, 0.8378, 0.1614]], "relaxed_in": "r²SCAN+U (U = 1.7 eV on Mn)", "starting_structure": "a calculated one from the Alexandria database"}, "ground_state": {"method": "r²SCAN+U", "program": "dft", "energy_above_hull_meV_per_atom": 0, "band_gap_eV": 0.09, "band_gap_with_spin_orbit_eV": 0.09, "magnetic_order": "antiferromagnetic"}, "notes_on_the_results": {"notes": ["Spin–orbit coupling doesn't change the gap in r²SCAN+U on this structure, and so is taken not to change HSE06's.", "The coupling changes the ground state's gap by at most a third, and on average narrows its direct gaps by under a third of the least one, so the bands are taken not to be inverted by it.", "The remaining notes are on the crystal's structure and ground state.", "In its magnetic order, a distortion strains the crystal by up to 1.4% and shifts atoms by up to 0.04 Å, which is averaged out in the structure that is given.", "The ground state's band edges weren't searched for again with spin–orbit coupling, so its gap with that may be too wide."]}, "run_times": {"this_property": ["HSE06 single point with band energies, 4 runs (30 atoms, 12 k-points, spin-polarised): from 35 s (bands at 3 k-points) to 1.9 min (bands at 12 k-points) on 32 vCPUs (Intel Xeon), summing to 5.3 min."]}}